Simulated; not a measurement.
{"title": "Diffusion of B through ZrN, as an interstitial", "series": ["B in conducting nitrides, between the sites", "Light impurities in ZrN, between the sites"], "method": "Plane-wave PAW DFT in VASP 6.6.1, in a neutral periodic cell of the ideal crystal, of fixed size, with no spin–orbit coupling. The supercells have no spin, though PBEsol tested the guest's main structures for a moment. The learned potentials PET-OMat-S 1.0 and PET-MAD-S 1.6 proposed structures and shaped the optimiser's steps, and give none of the values. r²SCAN relaxed them with quicker settings: a coarse 2×2×2 k-mesh, a smearing of 0.2 eV, a cutoff of 400 eV, and softer PAW datasets, some with fewer semicore shells. Those also gave the guest's force constants, by central differences with the host held still. Its final energies are single points at 500 eV, with the recommended or harder datasets, on a 6×6×6 mesh in the coarse mesh's density (Harris's energy), extrapolated from a smearing of 0.1 eV to none. For those each structure was given any symmetry that it had within 0.1 Å, and stretched to those datasets' lattice, which was relaxed at 800 eV. r²SCAN+rVV10, PBEsol and RPBE gave single points at those structures on the coarse mesh, stretched to each one's own lattice (for r²SCAN+rVV10 only to first order, by the pressure), and take r²SCAN's correction for the mesh and its force constants. Each relaxed its own gases and elements.", "search": "Between them the potentials found 29 forms and tried 166 paths. r²SCAN's runs on those that could matter numbered 34 for single points, 1 for relaxations and 2 for searches for saddles. Each new saddle that converged was followed down to its ends. Twenty random cases were searched again, harder and from another seed but with the same potentials. They gave no path that was over 0.02 eV (1%) lower. The guest may push out a host atom that stays near, but the crystal has no other defect. In a real film, grain boundaries are often much faster than the lattice.", "definitions": "A migration barrier is the highest saddle of the lowest path found on which the guest can travel without end in those directions, over its lowest form. Directions are on the conventional cell's three axes. The diffusivity is a lone interstitial's, from harmonic transition-state theory for each hop found, summed over the crystal's network of them. It counts only the guest's own vibrations, and leaves out the host's, tunnelling, recrossing, expansion, melting and changes of phase. The theory fails where a barrier is under a few kT, and an error of 0.1 eV is 0.75 decades at 400 °C. The activation energy and D₀ are those of the tangent to ln D against 1/kT. The permeability is the interstitials' steady flux times a film's thickness, with 1 bar of each named gas on one side and no guest on the other. It assumes a dilute solution, surfaces in equilibrium with the gases, and that no compound of the guest forms, so under a reactive gas it's only a coefficient, to be scaled down to the guest's real activity. A relaxation volume is the defect's swelling of the crystal at a fixed shape: the rise in the cell's pressure times its volume, over the bulk modulus for an even scaling of the perfect crystal. A free crystal's can differ much where the crystal is anisotropic or its atoms shift under pressure, and a small one even in sign. The strain energy is roughly what the even swelling would release, and hasn't been taken off.", "known_errors": "The main method was set against measurements of B, C, N or O in compounds: 1 of its activation energies was off by 8% (0.17 eV too high). That had too few cases for a verdict. Any other quantity here is unchecked. In tests, a still finer mesh moved barriers by up to 0.04 eV (3%) in eight cases, harder datasets at 600 eV by up to 0.01 eV (1%) in six, and a self-consistent density by as much in five. The fine mesh's own correction can be 0.2 eV (about 10%), so the path that the coarse one chose may not be quite the lowest. The cell's size wasn't tested. Relaxation volumes come from the coarse mesh, and were up to 12% off for five interstitials, and probably about 20% for copper's vacancy, though one doubtful test gave 50%. A hop that seemed to lie well under the highest had only one single point, which can miss its top.", "host": {"name": "ZrN", "structure": "rock salt", "space_group": "Fm-3m (225)", "r²SCAN lattice constants, Å": [4.586, 4.586, 4.586], "r²SCAN bulk modulus, under a uniform stretch with no relaxation, GPa": 263, "supercell": "128 sites, about 13 Å or more from their images", "formation energy, eV per atom": {"r²SCAN": -1.94, "r²SCAN+rVV10": -2.03, "PBEsol": -1.94, "RPBE": -1.55}, "r²SCAN mean Bader charges, e": {"Zr": 1.96, "N": -1.96}}, "traps": "In r²SCAN, the N vacancy binds this guest by 4.75 eV. In r²SCAN, the Zr vacancy binds this guest by 1.31 eV. With vacancies in equilibrium, r²SCAN has at most about 10^-9 of the guests as interstitials at 400 °C. So a measured diffusivity would be that much lower, unless the guest moves faster with vacancies, which wasn't calculated. Such traps lower the effective diffusivity, but not the steady permeation by interstitials.", "values": {"migration barrier in all three dimensions, eV": {"static": {"r²SCAN": 2.62, "r²SCAN+rVV10": 2.63, "PBEsol": 2.36, "RPBE": 2.4}, "with zero-point energies": {"r²SCAN": 2.59, "r²SCAN+rVV10": 2.59, "PBEsol": 2.33, "RPBE": 2.37}}, "agreement": "r²SCAN, r²SCAN+rVV10, PBEsol and RPBE put the lowest static barrier from 2.36 to 2.63 eV, a spread of 10% of r²SCAN's value.", "diffusivity": {"log₁₀ D, with D in m²/s": {"100 °C": {"r²SCAN": -42.0, "r²SCAN+rVV10": -41.8, "PBEsol": -38.0, "RPBE": -38.7}, "400 °C": {"r²SCAN": -26.2, "r²SCAN+rVV10": -26.2, "PBEsol": -23.9, "RPBE": -24.4}, "800 °C": {"r²SCAN": -18.9, "r²SCAN+rVV10": -18.9, "PBEsol": -17.3, "RPBE": -17.8}}, "activation energy at 400 °C, eV": {"r²SCAN": 2.62, "r²SCAN+rVV10": 2.61, "PBEsol": 2.35, "RPBE": 2.38}, "log₁₀ D₀ at 400 °C, with D₀ in m²/s": {"r²SCAN": -6.6, "r²SCAN+rVV10": -6.6, "PBEsol": -6.3, "RPBE": -6.6}}, "log₁₀ of the permeability, in atoms m⁻¹ s⁻¹": {"under B₂H₆ and H₂": {"100 °C": {"r²SCAN": -54.9, "r²SCAN+rVV10": -54.4, "PBEsol": -54.6, "RPBE": -50.4}, "400 °C": {"r²SCAN": -18.0, "r²SCAN+rVV10": -17.7, "PBEsol": -17.7, "RPBE": -15.5}, "800 °C": {"r²SCAN": -0.8, "r²SCAN+rVV10": -0.6, "PBEsol": -0.5, "RPBE": 0.8}}}}, "the lowest form, in r²SCAN": {"form": "The guest is on a site of N, 0.07 Å from its centre. An atom of N (1.5 Å from the guest) lies off the sites, or shares one.", "guest's nearest atoms' distances, Å": {"N": [1.47]}, "guest's Bader charge, e": -0.78, "guest's Bader volume, Å³": 11.0, "quanta of the guest's vibrations, meV": [72, 72, 109], "relaxation volume, Å³": 13.7, "strain energy of the fixed cell, eV": 0.1, "atoms around the guest (x y z from it, Å)": "N 0.85 -0.85 -0.85; Zr -2.35 0.04 0.04; Zr -0.04 0.04 2.35; Zr -0.04 2.35 0.04; Zr -0.11 -2.38 0.11; Zr -0.11 0.11 -2.38; Zr 2.38 0.11 0.11; N 2.29 0.04 2.36; N -2.36 0.04 -2.29; N 2.29 2.36 0.04; N -0.04 2.36 -2.29; N -2.36 -2.29 0.04; N -0.04 -2.29 2.36; N -0.03 2.34 2.34; N -2.34 2.34 0.03; N -2.34 0.03 2.34; N -0.17 -2.40 -2.40; N 2.40 -2.40 0.17; N 2.40 0.17 -2.40"}, "the highest saddle for travel in all three dimensions, in r²SCAN": {"on a hop in which": "the guest moves 1.17 Å", "form": "The guest lies 1.2 Å from the nearest site, which is one of N.", "guest's nearest atoms' distances, Å": {"N": [1.4]}, "guest's Bader charge, e": 0.1, "guest's Bader volume, Å³": 7.2, "quanta of the guest's vibrations across the path, meV": [70, 113], "relaxation volume, Å³": 13.3, "strain energy of the fixed cell, eV": 0.09, "atoms around the guest (x y z from it, Å)": "N 1.10 -0.61 0.61; Zr -1.79 -0.76 0.76; Zr 0.94 -0.66 -1.83; Zr 0.94 1.83 0.66; N -1.61 -0.71 -1.81; N -1.61 1.81 0.71; Zr -1.32 1.52 -1.52; N 0.93 1.76 -1.76; Zr 0.83 -2.94 0.60; Zr 0.83 -0.60 2.94; Zr 3.23 -0.63 0.63; N -1.48 -2.94 0.62; N -1.48 -0.62 2.94; N 0.83 1.69 2.92; N 0.83 -2.92 -1.69"}, "path": {"about": "These hops can be repeated without end, with any steps between forms that differ by under 0.35 Å, which are taken to have no barrier and aren't listed. Energies here are r²SCAN's with the quicker settings, which can be 0.1 eV or more off, over form A, which is the lowest. A form with no energy wasn't fully relaxed in DFT, and its shape may be a learned potential's.", "forms": {"A": {"energy, eV": 0.0, "form": "The guest is on a site of N, 0.07 Å from its centre. An atom of N (1.5 Å from the guest) lies off the sites, or shares one.", "guest's nearest atoms' distances, Å": {"N": [1.47]}}, "B": {"energy, eV": null, "form": "The guest is on a site of N, 0.62 Å from its centre. Site with no atom of its own within 0.7 Å: N (0.6 Å from the guest). An atom of N (1.3 Å from the guest) lies off the sites, or shares one.", "guest's nearest atoms' distances, Å": {"N": [1.31]}}, "C": {"energy, eV": null, "form": "The guest lies 1.42 Å from the nearest site, which is one of N.", "guest's nearest atoms' distances, Å": {"N": [1.41]}}, "D": {"energy, eV": null, "form": "The guest lies 1.73 Å from the nearest site, which is one of Zr.", "guest's nearest atoms' distances, Å": {"N": [1.51, 1.51]}}}, "hops": [{"from": "A", "to": "B", "top, eV": null, "note": "No saddle was shown to join these forms. The path is a learned potential's or a straight one, which DFT checked only by single points."}, {"from": "B", "to": "C", "in which": "the guest moves 1.17 Å", "top, eV": 2.68}, {"from": "C", "to": "D", "in which": "the guest moves 0.52 Å", "top, eV": 2.64}, {"from": "D", "to": "C", "in which": "the guest moves 0.52 Å", "top, eV": 2.64}, {"from": "C", "to": "B", "in which": "the guest moves 1.17 Å", "top, eV": 2.68}, {"from": "B", "to": "A", "top, eV": null, "note": "No saddle was shown to join these forms. The path is a learned potential's or a straight one, which DFT checked only by single points."}]}, "run_times": ["a perfect crystal, relaxed in r²SCAN in VASP, 4 runs (2 to 12 atoms): 53 to 417 s each on 32 vCPUs (AMD EPYC, Intel Xeon).", "a perfect crystal, relaxed in PBEsol in VASP, 3 runs (2 to 12 atoms): 59 to 209 s each on 32 vCPUs (AMD EPYC, Intel Xeon).", "a perfect crystal, relaxed in RPBE in VASP, 3 runs (2 to 12 atoms): 71 to 324 s each on 32 vCPUs (AMD EPYC).", "a perfect crystal, relaxed in r²SCAN+rVV10 in VASP, 3 runs (2 to 12 atoms): 97 to 400 s each on 32 vCPUs (AMD EPYC, Intel Xeon).", "a reference gas, relaxed in r²SCAN in VASP, with its vibrations, 3 runs (2 to 8 atoms): 197 to 926 s each on 16 vCPUs (AMD EPYC).", "a reference gas, relaxed in PBEsol in VASP, with its vibrations, 3 runs (2 to 8 atoms): 131 to 347 s each on 16 vCPUs (AMD EPYC).", "a reference gas, relaxed in RPBE in VASP, with its vibrations, 3 runs (2 to 8 atoms): 90 to 338 s each on 16 vCPUs (AMD EPYC).", "a reference gas, relaxed in r²SCAN+rVV10 in VASP, with its vibrations, 3 runs (2 to 8 atoms): 550 to 2,376 s each on 16 vCPUs (AMD EPYC).", "single points in r²SCAN and r²SCAN+rVV10 in VASP, with Bader charges by critic2, and r²SCAN's levels on the fine mesh, 4 runs (128 to 129 atoms): 5,369 to 13,441 s each on 32 vCPUs (AMD EPYC, Intel Xeon).", "a PBEsol single point in VASP, on the coarse mesh, 4 runs (128 to 129 atoms): 931 to 1,195 s each on 16 vCPUs (AMD EPYC).", "a RPBE single point in VASP, on the coarse mesh, 4 runs (128 to 129 atoms): 791 to 1,491 s each on 16 vCPUs (AMD EPYC, Intel Xeon).", "a search for forms and paths with the learned potential PET-OMat-S 1.0, which only proposes structures (129 atoms): 1,956 s on 8 vCPUs (AMD EPYC).", "a search for forms and paths with the learned potential PET-MAD-S 1.6, which only proposes structures (129 atoms): 2,039 s on 8 vCPUs (AMD EPYC).", "the choice of the next runs, with any further paths from the learned potential PET-OMat-S 1.0, 4 runs: 5 to 7 s each on 4 vCPUs (AMD EPYC).", "a r²SCAN single point in VASP, to screen a proposed structure, 34 runs (129 atoms): 739 to 1,852 s each on 16 vCPUs (AMD EPYC, Intel Xeon).", "a r²SCAN relaxation in VASP, with the guest's force constants (129 atoms): 3,516 s on 32 vCPUs (AMD EPYC).", "a r²SCAN search for a saddle in VASP, with the guest's force constants and a descent to its ends, 2 runs (129 atoms): 6,657 to 8,046 s each on 32 vCPUs (AMD EPYC).", "PBEsol single points in VASP, with and without spin, 2 runs (129 atoms): 2,545 to 2,786 s each on 16 vCPUs (AMD EPYC)."]}